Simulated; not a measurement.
{"formula": "FeRh2", "space_group": "I4_1/amd", "property": "Bader charges", "method": {"name": "r²SCAN, with Bader's analysis of the density", "program": "our DFT code", "known_error": "In our tests on over 100 crystals, our DFT code's and VASP's mean charges of an element differed by 0.01 e in the median, and by about 0.3 e at most, in perchlorates, where our DFT code's match a calculation with all the electrons."}, "notes": ["Sites are numbered by element in the order of the structure's list, and are given only where an element's atoms differ by 0.05 e or more.", "A Bader charge is not an oxidation state: in a salt it's usually smaller, and in an alloy it also counts how the atoms share the space.", "Our own script averages the atoms' charges, and gives any maximum of the density on a bond between two like atoms of a non-metal or metalloid to those atoms.", "Electrons between the atoms, as in an electride, count as an atom's unless the density has a maximum there.", "The remaining notes are on the crystal's structure and ground state.", "r²SCAN puts the magnetic metals Cr, Fe and Co too low in energy beside many of their compounds, so one that has been made can seem unstable, most of all where that element is among its competing phases.", "r²SCAN can give a metal moments that are too large, or that the real one lacks, and can choose the wrong order."], "values": {"mean_charges_e": {"Fe": 0.68, "Rh": -0.34}, "charges_of_unlike_sites_e": {"Rh1": -0.26, "Rh2": -0.42}, "mean_basin_volumes_Å3": {"Fe": 10.3, "Rh": 14.9}}, "structure": {"origin_choice": 2, "cell": {"a": 3.735, "c": 23.037}, "sites": [["Fe", "8e", 0, 0.25, 0.2936], ["Rh", "8e", 0, 0.25, 0.1254], ["Rh", "8e", 0, 0.25, 0.7917]], "relaxed_in": "r²SCAN", "starting_structure": "a calculated one from the Alexandria database"}, "ground_state": {"method": "r²SCAN", "program": "our DFT code", "energy_above_hull_meV_per_atom": 62, "magnetic_order": "antiferromagnetic"}, "run_times": {"this_property": ["Our DFT code, r²SCAN single point with Bader charges (12 atoms, 675 k-points, spin-polarised): 1.8 min on 16 vCPUs (Intel Xeon)."]}}